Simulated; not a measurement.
{"property": "hyperfine couplings of a paramagnetic defect, as ESR and ENDOR would see them", "host": "bulk hexagonal BN", "formula": "BN", "defect": "C on a site of N next to a vacancy of B", "symbol": "C_N–v_B", "charge": -1, "spin_S": "1/2", "method": "Every coupling is calculated by DFT, and not measured, in the plane-wave PAW program VASP 6.6.1 (a patched build), with the tensors as in Szász, Hornos, Marsman and Gali (Phys. Rev. B 88, 075202). Each is under its method's name: the screened hybrid HSE06; DD-PBE0, an unscreened hybrid with a share of 1/ε∞ = 0.262 of exact exchange (with ε∞ from r²SCAN in our DFT code); the meta-GGA r²SCAN; or the GGA PBEsol. With less exact exchange a trapped carrier tends to spread further. The cell has 168 sites, on the measured lattice (Wyckoff, Crystal Structures, volume 1, 1963), with the Γ point alone, a cutoff of 400 eV and the PAW files B, C and N. The starting structure and the spin came from an earlier search over sites, shapes and spins, in r²SCAN and HSE06 in our DFT code. HSE06 relaxed it at that spin, aiming at forces under 0.05 eV/Å. Each method was then made self-consistent at that one structure and spin, from HSE06's orbitals. The contact term includes VASP's perturbative term for the core's polarisation at B, C and N, which VASP finds with a GGA's potential in every method. The calculation is scalar-relativistic, with no spin–orbit coupling, and so has no g shift and no orbital term. It has no vibrations either. Nuclear spins, moments and abundances are from EasySpin's table, after Stone (IAEA INDC(NDS)-0658 and 0650).", "lab_check": "For nuclei other than transition-metal guests' own, the method passed its check against 73 measured couplings of 45 centres: HSE06's median error in a coupling's size was 7%, with 65 within 30%. DD-PBE0's was 7%, r²SCAN's 10% and PBEsol's 19%. HSE06's median error in 16 measured quadrupole couplings' sizes was 8%, and 58 of 71 centres had the point group of their source's model. Signs weren't checked, and many of the measured values were read from abstracts or from others' tables. Another 8 measured centres have no finished calculation.", "known_error": "In tests in HSE06 on a few centres, the largest coupling of the atom with the most spin changed by up to 7% in a cell twice as large (5 centres, in SiC, AlN, Si₃N₄ and HfO₂), by up to 3% with a higher cutoff and finer grids (9 centres), and by under 1% when relaxed further (10). In the first two of those tests, weaker couplings changed by up to 11% and 6%. All of those were at the Γ point. For five more centres in smaller cells of InGaZnO₄, In₂O₃ and ZnO, three of them at a mean-value point, the higher cutoff and finer grids changed none by over 4%. In narrower gaps the spin reaches further, and the errors are larger: for Se⁺ in Si, in PBEsol, 512 sites on a mesh changed the nearest Si's coupling by about 20%, and a weaker one by over a factor of two. Each PAW file was tested on a few small radicals or free ions, against all-electron X2C in PySCF in the same functional, with the coupling's operator by our own code. Each isotope below has VASP's error in a for the worst test with s-like spin, and for the worst with pure p or d spin, whose a comes from polarisation alone, where there was such a test. Those errors are percentages of the all-electron HSE06 value, and a positive one lies on the side away from zero. With p or d spin, much of r²SCAN's and PBEsol's difference from HSE06 in a is this error in the core's treatment, so b and the atoms' spins compare the functionals more fairly. The field gradients weren't tested in that way. Quadrupole couplings of B, Zn, Ga, Ge and In may be somewhat off. Searching 61 defects again, with three times the random moves, found a lower state at 7 of their 183 stable charges (4%).", "definitions": "Couplings are for H = S·A·I, with the state's whole spin S, and include the sign of the isotope's magnetic moment. The isotropic part a is the contact term. The axial part b is half of the dipolar principal value of largest size, so an axial tensor has a + 2b along its axis and a − b across it. At g = 2, 28.0 MHz splits a line by 1 mT. Vzz is the electric field gradient's principal value of largest size, and η is |Vxx − Vyy|/|Vzz|. In the methods other than HSE06, b and Vzz are from the principal values whose axes lie nearest to HSE06's. An atom's spin is the net spin, in electrons, of all the space that is nearer to it than to any other atom, so a vacancy's is shared among its neighbours. The parts by angular momentum are those within its PAW sphere, which misses much of a diffuse orbital and can take in some of a neighbour's. Places are in Å from the defect's middle. They and the axes are in the Cartesian frame of the primitive cell below. A small v is a vacancy.", "notes": ["The search met a lower state, at this charge or another, in which the host had rearranged further or another defect had formed. That state wasn't taken as a start."], "structure_in_HSE06": {"in_words": "One N lies between the sites, with 3 B at 1.42 to 1.63 Å. One C lies 0.49 Å from a 3-fold site of N, with 2 B at 1.56 to 1.69 Å and 1 N at 1.59 Å. A 3-fold site of B is empty, 2.02 Å from the N and 1.09 Å from the C. A 3-fold site of N is empty, 1.06 Å from the N and 2.35 Å from the C. The two empty sites are 1.45 Å apart. Those two atoms are 2.82 Å apart. A host's atom between the sites, with an empty site beside it, has sometimes just swung aside, with its bonds whole.", "atoms_as_element_x_y_z_spin": ["N 0.89 -0.74 0.76 0.00", "C -0.91 1.19 -0.24 0.62", "N -1.73 -0.18 -0.25 0.05", "B 1.95 0.02 0.18 0.00", "B 0.76 -2.03 0.18 0.00", "B -2.01 2.29 -0.28 0.07", "B 0.66 -0.60 2.37 0.00", "B 0.54 2.04 -0.16 0.05"]}, "spin_on_all_atoms_by_element": {"HSE06": {"B": 0.2, "C": 0.62, "N": 0.19}, "DD-PBE0": {"B": 0.19, "C": 0.62, "N": 0.19}, "r²SCAN": {"B": 0.18, "C": 0.61, "N": 0.21}, "PBEsol": {"B": 0.22, "C": 0.53, "N": 0.25}}, "isotopes": {"¹³C": {"I": "1/2", "γ/2π_MHz/T": 10.708, "natural_abundance_percent": 1.07, "tests_on_radicals": {"with s-like spin": {"all_electron_a_in_HSE06_MHz": 288, "VASP's_error_percent": {"HSE06": 1, "r²SCAN": 9, "PBEsol": 5}}, "with pure p spin": {"all_electron_a_in_HSE06_MHz": 83.2, "VASP's_error_percent": {"HSE06": 5, "r²SCAN": 40, "PBEsol": 19}}, "VASP's_error_in_b_in_HSE06_percent": 3}}, "¹⁴N": {"I": "1", "γ/2π_MHz/T": 3.078, "Q_barn": 0.02044, "natural_abundance_percent": 99.632, "tests_on_radicals": {"with s-like spin": {"all_electron_a_in_HSE06_MHz": 127, "VASP's_error_percent": {"HSE06": 2, "r²SCAN": 13, "PBEsol": 5}}, "with pure p spin": {"all_electron_a_in_HSE06_MHz": 26.2, "VASP's_error_percent": {"HSE06": 6, "r²SCAN": 67, "PBEsol": 22}}, "VASP's_error_in_b_in_HSE06_percent": 3}}, "¹¹B": {"I": "3/2", "γ/2π_MHz/T": 13.663, "Q_barn": 0.04059, "natural_abundance_percent": 80.1, "tests_on_radicals": {"with s-like spin": {"all_electron_a_in_HSE06_MHz": 375, "VASP's_error_percent": {"HSE06": 1, "r²SCAN": 2, "PBEsol": 4}}, "with pure p spin": {"all_electron_a_in_HSE06_MHz": -22.0, "VASP's_error_percent": {"HSE06": 99, "r²SCAN": -81, "PBEsol": 5}}, "VASP's_error_in_b_in_HSE06_percent": 2}}}, "about_the_shells": "No symmetry was imposed on the runs. The approximate point group has those of the crystal's operations that keep the nearby atoms within 0.07 Å (0.2 Å in a flexible network, if its bonds match), and the main spins and their couplings within 15%, in HSE06 or on a mesh if one was run. Spins and tensors are averaged over it, since the supercell and its k-point often have less symmetry than the defect. Where they split like nuclei by more than that, the group found is too low. A shell is the nuclei of one element that lie about as far from the defect's middle and whose principal values match within about 5% of the largest, by symmetry or by chance. Its values are their mean, and its place, neighbours and axis are those of one of them. Only the defect's own atoms, those with the most spin and the most strongly coupled are given, and none that lies nearly as close to the defect's image in the next cell. The values are for one frozen structure, whose spin can be gathered on fewer atoms than ESR finds. A real centre that hops or tunnels between like distortions shows their average, and one on another of the host's sites may differ.", "approximate_point_group": "C1", "shells": [{"nucleus": "¹³C", "count": 1, "role": "the defect's own and the one with the most spin in HSE06", "place_Å": "-0.91 1.19 -0.24", "neighbours": "2 B at 1.56 to 1.69 Å and 1 N at 1.59 Å", "spin_on_each_atom": {"HSE06": 0.617, "DD-PBE0": 0.621, "r²SCAN": 0.613, "PBEsol": 0.526}, "spin_in_its_sphere_in_HSE06": {"s": 0.022, "p": 0.313}, "isotropic_a_MHz": {"HSE06": 74.3, "DD-PBE0": 75.5, "r²SCAN": 129, "PBEsol": 47.0}, "core's_part_of_a_in_HSE06_MHz": -66.4, "axial_b_MHz": {"HSE06": 57.8, "DD-PBE0": 58.1, "r²SCAN": 59.8, "PBEsol": 49.5}, "principal_values_in_HSE06_MHz": [190, 17.1, 15.9], "axis_of_b_in_HSE06": "-0.04 0.01 1.00"}, {"nucleus": "¹⁴N", "count": 1, "role": "the defect's own", "place_Å": "0.89 -0.74 0.76", "from_the_nearest_atom_with_the_most_spin_Å": 2.82, "neighbours": "3 B at 1.42 to 1.63 Å", "spin_on_each_atom": {"HSE06": 0.003, "DD-PBE0": 0.003, "r²SCAN": 0.004, "PBEsol": 0.005}, "spin_in_its_sphere_in_HSE06": {"p": 0.002}, "isotropic_a_MHz": {"HSE06": 0.15, "DD-PBE0": 0.14, "r²SCAN": 0.17, "PBEsol": 0.13}, "core's_part_of_a_in_HSE06_MHz": -0.13, "axial_b_MHz": {"HSE06": 0.28, "DD-PBE0": 0.28, "r²SCAN": 0.33, "PBEsol": 0.39}, "principal_values_in_HSE06_MHz": [0.72, -0.16, -0.1], "axis_of_b_in_HSE06": "0.77 -0.59 0.24", "quadrupole_coupling_eQVzz/h_MHz": {"HSE06": -2.73, "DD-PBE0": -2.74, "r²SCAN": -2.71, "PBEsol": -2.45}, "η_in_HSE06": 0.54}, {"nucleus": "¹¹B", "count": 1, "place_Å": "0.54 2.04 -0.16", "from_the_nearest_atom_with_the_most_spin_Å": 1.69, "neighbours": "2 N at 1.44 to 1.55 Å and 1 C at 1.69 Å", "spin_on_each_atom": {"HSE06": 0.047, "DD-PBE0": 0.047, "r²SCAN": 0.039, "PBEsol": 0.051}, "spin_in_its_sphere_in_HSE06": {"s": -0.004, "p": 0.008}, "isotropic_a_MHz": {"HSE06": -23.8, "DD-PBE0": -24.0, "r²SCAN": -25.9, "PBEsol": -16.9}, "core's_part_of_a_in_HSE06_MHz": -1.93, "axial_b_MHz": {"HSE06": 2.29, "DD-PBE0": 2.28, "r²SCAN": 2.23, "PBEsol": 2.36}, "principal_values_in_HSE06_MHz": [-28.1, -24.0, -19.2], "quadrupole_coupling_eQVzz/h_MHz": {"HSE06": 3.42, "DD-PBE0": 3.44, "r²SCAN": 3.4, "PBEsol": 3.1}, "η_in_HSE06": 0.25}, {"nucleus": "¹¹B", "count": 1, "place_Å": "-2.01 2.29 -0.28", "from_the_nearest_atom_with_the_most_spin_Å": 1.56, "neighbours": "2 N at 1.40 to 1.45 Å and 1 C at 1.56 Å", "spin_on_each_atom": {"HSE06": 0.07, "DD-PBE0": 0.07, "r²SCAN": 0.063, "PBEsol": 0.072}, "spin_in_its_sphere_in_HSE06": {"s": -0.002, "p": 0.023}, "isotropic_a_MHz": {"HSE06": -17.5, "DD-PBE0": -17.5, "r²SCAN": -17.6, "PBEsol": -12.9}, "core's_part_of_a_in_HSE06_MHz": -4.0, "axial_b_MHz": {"HSE06": 3.37, "DD-PBE0": 3.36, "r²SCAN": 3.11, "PBEsol": 3.56}, "principal_values_in_HSE06_MHz": [-23.9, -17.9, -10.8], "quadrupole_coupling_eQVzz/h_MHz": {"HSE06": 3.99, "DD-PBE0": 4.01, "r²SCAN": 4.02, "PBEsol": 3.68}, "η_in_HSE06": 0.19}, {"nucleus": "¹⁴N", "count": 1, "place_Å": "-1.73 -0.18 -0.25", "from_the_nearest_atom_with_the_most_spin_Å": 1.59, "neighbours": "2 B at 1.47 to 1.59 Å and 1 C at 1.59 Å", "spin_on_each_atom": {"HSE06": 0.049, "DD-PBE0": 0.048, "r²SCAN": 0.049, "PBEsol": 0.065}, "spin_in_its_sphere_in_HSE06": {"s": -0.001, "p": 0.025}, "isotropic_a_MHz": {"HSE06": -2.34, "DD-PBE0": -2.46, "r²SCAN": 1.75, "PBEsol": -2.23}, "core's_part_of_a_in_HSE06_MHz": -2.31, "axial_b_MHz": {"HSE06": 3.46, "DD-PBE0": 3.44, "r²SCAN": 3.39, "PBEsol": 3.89}, "principal_values_in_HSE06_MHz": [-6.46, -5.14, 4.58], "axis_of_b_in_HSE06": "-0.11 0.01 0.99", "quadrupole_coupling_eQVzz/h_MHz": {"HSE06": 3.49, "DD-PBE0": 3.5, "r²SCAN": 3.53, "PBEsol": 3.17}, "η_in_HSE06": 0.24}, {"nucleus": "¹¹B", "count": 1, "place_Å": "-3.13 0.27 -0.28", "from_the_nearest_atom_with_the_most_spin_Å": 2.4, "neighbours": "3 N at 1.42 to 1.47 Å", "spin_on_each_atom": {"HSE06": 0.029, "DD-PBE0": 0.029, "r²SCAN": 0.029, "PBEsol": 0.033}, "spin_in_its_sphere_in_HSE06": {"s": 0.001, "p": 0.018}, "isotropic_a_MHz": {"HSE06": 0.41, "DD-PBE0": 0.53, "r²SCAN": 1.51, "PBEsol": -0.01}, "core's_part_of_a_in_HSE06_MHz": -3.23, "axial_b_MHz": {"HSE06": 1.69, "DD-PBE0": 1.67, "r²SCAN": 1.65, "PBEsol": 2.0}, "principal_values_in_HSE06_MHz": [3.78, -2.49, -0.05], "axis_of_b_in_HSE06": "0.09 0.00 1.00", "quadrupole_coupling_eQVzz/h_MHz": {"HSE06": 3.69, "DD-PBE0": 3.71, "r²SCAN": 3.71, "PBEsol": 3.42}, "η_in_HSE06": 0.05}, {"nucleus": "¹⁴N", "count": 1, "place_Å": "1.86 1.47 -0.05", "from_the_nearest_atom_with_the_most_spin_Å": 2.79, "neighbours": "3 B at 1.44 to 1.47 Å", "spin_on_each_atom": {"HSE06": 0.028, "DD-PBE0": 0.027, "r²SCAN": 0.031, "PBEsol": 0.033}, "spin_in_its_sphere_in_HSE06": {"s": 0.001, "p": 0.02}, "isotropic_a_MHz": {"HSE06": 0.69, "DD-PBE0": 0.69, "r²SCAN": 1.62, "PBEsol": 0.19}, "core's_part_of_a_in_HSE06_MHz": -1.55, "axial_b_MHz": {"HSE06": 1.54, "DD-PBE0": 1.52, "r²SCAN": 1.67, "PBEsol": 1.79}, "principal_values_in_HSE06_MHz": [3.76, -1.06, -0.64], "axis_of_b_in_HSE06": "-0.06 0.19 0.98", "quadrupole_coupling_eQVzz/h_MHz": {"HSE06": -0.58, "DD-PBE0": -0.58, "r²SCAN": -0.59, "PBEsol": -0.6}, "η_in_HSE06": 0.39}, {"nucleus": "¹¹B", "count": 1, "place_Å": "-1.71 -1.77 -0.18", "from_the_nearest_atom_with_the_most_spin_Å": 3.06, "neighbours": "3 N at 1.46 to 1.59 Å", "spin_on_each_atom": {"HSE06": 0.018, "DD-PBE0": 0.018, "r²SCAN": 0.019, "PBEsol": 0.021}, "spin_in_its_sphere_in_HSE06": {"p": 0.007}, "isotropic_a_MHz": {"HSE06": -1.53, "DD-PBE0": -1.51, "r²SCAN": -0.35, "PBEsol": -1.54}, "core's_part_of_a_in_HSE06_MHz": -1.37, "axial_b_MHz": {"HSE06": -0.86, "DD-PBE0": -0.85, "r²SCAN": -0.89, "PBEsol": -0.95}, "principal_values_in_HSE06_MHz": [-3.24, -1.51, 0.16], "quadrupole_coupling_eQVzz/h_MHz": {"HSE06": 3.21, "DD-PBE0": 3.23, "r²SCAN": 3.17, "PBEsol": 2.9}, "η_in_HSE06": 0.27}], "agreement_between_methods": {"about": "Each is against HSE06. The overlap is 1 − Σ|s − s′|/Σ(|s| + |s′|) over all atoms, and is 1 where their spins are the same. The counts and the mean are over the shells above that have a principal value of 5 MHz or more in HSE06, and the mean is of the changes' sizes, in the principal value whose axis lies nearest to that of HSE06's largest. DD-PBE0 has nearly HSE06's share of exact exchange in this host, so their agreement is little test.", "DD-PBE0": {"overlap_of_the_atoms'_spins": 1.0, "shells_with_the_same_sign_of_a": "4 of 4", "same_strongest_shell": true, "mean_change_in_the_largest_principal_value_percent": 1}, "r²SCAN": {"overlap_of_the_atoms'_spins": 0.98, "shells_with_the_same_sign_of_a": "3 of 4", "same_strongest_shell": true, "mean_change_in_the_largest_principal_value_percent": 26}, "PBEsol": {"overlap_of_the_atoms'_spins": 0.91, "shells_with_the_same_sign_of_a": "4 of 4", "same_strongest_shell": true, "mean_change_in_the_largest_principal_value_percent": 17}}, "host_crystal": {"space_group": "P6_3/mmc", "primitive_cell_Å": ["2.5040 0.0000 0.0000", "-1.2520 2.1685 0.0000", "0.0000 0.0000 6.6610"], "supercell_matrix": [[-2, 3, -1], [-2, 3, 1], [5, 3, -1]], "nearest_image_Å": 12.8}, "run_times": ["a rough start in PBEsol or PBEsol+U, an HSE06 relaxation, and the couplings in HSE06 and then in the three other methods, in VASP (167 atoms): 1,538 s on 16 vCPUs (Intel Xeon)."]}